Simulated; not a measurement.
{"material": "amorphous SiO₂/largely crystalline HfO₂ with an oxide layer of 75% Ti and 25% Te", "family": "dipole layers between amorphous silica and largely crystalline hafnia", "design": {"dopant": "Ti", "codopant": "Te", "share": 25}, "added_cations_1e14_per_cm2": {"Te": 1.81, "Ti": 5.44}, "method": "Learned potentials made this structure. NEP89 quenched the two films, and PET-MAD relaxed them, and then, with every mass set to 25 u, melted the middle of the stack at 5000 K, held it at 3200 K for 4.5 ps, cooled it to 1400 K in 9 ps and then to 100 K, and relaxed it. r²SCAN at 500 eV (PAW, Γ point, dipole correction) then relaxed it for up to 12 steps, towards 0.12 eV/Å. Atoms tagged 0 stayed where the potentials put them, and those tagged 2 moved as one body. The undoped stacks' and crystalline oxides' values were calculated beforehand in the DFT code, with the same PAW files. A threshold shift is the vacuum step of a blank, which is the same stack with a layer of HfO₂, less this stack's.", "check_against_measurements": "This method missed its check: for six elements, differences between mean shifts were 0.32 V off, where 0.25 was allowed and predicting no change gives 0.44. That supports a large change's direction, and not its size. The other quantities are unchecked. No measured shift was compared for Te. Measured with Ti alone, in other stacks: about +0.25 V for 1 nm of its oxide (Maeng et al., Applied Physics Letters 96, 082905, 2010).", "limits": "There is no silicon channel, gate metal or fixed charge, and the layer was put at the interface by hand. The potentials have no explicit long-range electrostatics. PET-MAD's energies favour large dipoles more than r²SCAN's do, so it probably exaggerates differences between layers. The slab's free faces can set its gap. The melt's height is fixed by an assumed volume for each oxide, which the added thickness mostly repeats.", "note": "This is one small glass. Its step scatters from glass to glass by 0.6 to 1.2 V, depending on the layer, so only the mean of many is a prediction. A state's shares are as the DFT code divides it among the atoms, and another division would give other shares.", "zero_of_the_shifts": "The blank only adds HfO₂ to HfO₂, which should shift nothing, yet its vacuum step lies 0.26 ± 0.05 V from that of the stack with no layer, for an unknown cause. So the zero of these shifts is unsure by about that much, and those from the blank were mostly more negative than the measured ones.", "threshold_shift_of_all_cells_V": {"mean": -0.373, "standard_error": 0.063, "cells": 126, "mean_from_the_stack_with_no_layer": -0.104}, "r2SCAN": {"vacuum_step_hafnia_less_silica_eV": -1.41, "slab_gap_eV": 3.234, "highest_filled_state_shares": {"O": 0.96, "Si": 0.0, "Hf": 0.03, "Ti": 0.01, "Te": 0.0}, "lowest_empty_state_shares": {"O": 0.22, "Si": 0.0, "Hf": 0.03, "Ti": 0.71, "Te": 0.04}, "threshold_shift_V": 0.863, "largest_force_left_eV_per_angstrom": 0.061, "dopants": {"Te": {"effective_coordination_number": 2.99, "oxygen_bond_angstrom": 1.905, "share_of_its_oxygens_on_Si": 0.0, "share_of_its_oxygens_on_Hf": 1.0}, "Ti": {"effective_coordination_number": 4.77, "oxygen_bond_angstrom": 1.908, "share_of_its_oxygens_on_Si": 0.3, "share_of_its_oxygens_on_Hf": 0.7}}, "Si_O_Si_bridges": 42, "oxygens_on_one_Si": 12, "O_O_bonds": 0}, "structure_from_the_learned_potentials": {"cell_angstrom": [10.5, 10.5, 29.0], "elements": "O O Si Si O O O O O Si O O O Si Si Si O O Si O Si O O Si O Si O Si O O O O O O O Si Si O Si O Si Si Si O O O Si Si O Si O O O O Si O O Si O O O O O O Si O O O O O Si O Hf O O O O Hf Hf Hf O O O O O Hf O Hf O Hf O O O O Hf Hf O O Hf O O O Hf Hf Hf O O O O Hf O O Hf O O Hf Hf O O O O O O O O Hf O Hf O O O O Hf O O O Hf Hf O Hf O O Hf O Ti O O O O O O O O O O O Ti Ti O Ti Te O O O Ti O Ti Te", "tags": "010111000101001111101011001110110110000000100001010000011011101101010011221212221111212121112222121211121222112221121122122111121112122122211212111111111111111111111111", "positions_angstrom": [[4.548, 9.423, 6.308], [9.844, 3.466, 9.375], [1.286, 8.733, 8.917], [0.437, 2.356, 9.885], [3.439, 10.002, 12.178], [3.96, 10.364, 9.693], [8.358, 1.677, 8.478], [8.595, 7.397, 7.772], [8.01, 4.345, 7.584], [4.15, 6.3, 10.362], [7.079, 8.586, 5.819], [10.341, 1.328, 10.988], [4.397, 6.359, 8.695], [4.321, 5.8, 7.199], [6.296, 9.575, 13.248], [3.262, 9.35, 10.748], [8.838, 8.554, 10.09], [7.943, 4.749, 11.958], [9.202, 5.682, 11.552], [0.946, 1.65, 8.46], [9.37, 7.315, 9.173], [2.76, 8.645, 8.23], [6.004, 1.408, 9.722], [1.719, 3.896, 14.782], [8.089, 6.135, 5.592], [7.242, 4.876, 6.239], [6.876, 8.843, 11.89], [4.365, 1.418, 9.678], [9.187, 8.579, 17.775], [6.336, 0.711, 5.336], [6.206, 0.66, 12.849], [2.846, 5.459, 10.954], [6.229, 2.314, 7.376], [6.521, 6.144, 13.609], [2.222, 8.324, 14.253], [0.662, 1.818, 6.85], [0.393, 9.435, 6.242], [3.767, 2.085, 8.31], [6.037, 2.273, 5.778], [2.039, 2.406, 6.274], [8.977, 3.139, 8.047], [6.831, 1.205, 8.376], [10.116, 0.71, 12.498], [0.237, 0.528, 5.944], [6.647, 10.227, 7.755], [4.456, 2.57, 5.637], [3.451, 2.866, 6.893], [8.484, 8.61, 11.67], [1.895, 8.942, 5.801], [1.724, 4.485, 11.671], [9.952, 2.892, 6.765], [6.951, 3.549, 5.267], [3.434, 4.455, 7.175], [9.718, 8.455, 5.649], [8.378, 7.651, 6.184], [4.035, 2.145, 11.083], [1.568, 3.234, 10.642], [3.227, 8.516, 6.656], [9.339, 9.785, 12.331], [0.218, 5.164, 11.849], [1.021, 0.418, 13.263], [3.613, 6.975, 6.328], [5.715, 3.665, 12.861], [5.473, 5.711, 11.141], [6.135, 9.835, 6.258], [8.988, 5.98, 9.976], [0.512, 7.299, 9.094], [4.948, 9.268, 14.162], [0.296, 9.447, 7.856], [5.799, 5.492, 6.632], [6.378, 5.076, 12.378], [1.649, 9.323, 10.367], [1.424, 0.247, 22.204], [5.258, 9.001, 21.724], [1.161, 0.258, 20.172], [0.055, 0.25, 23.676], [9.166, 3.604, 19.4], [9.261, 1.996, 23.304], [1.423, 7.247, 22.202], [9.261, 8.995, 23.306], [8.391, 2.978, 16.459], [4.469, 0.173, 16.66], [9.17, 0.355, 19.493], [5.979, 0.33, 20.067], [5.304, 7.25, 23.683], [7.683, 3.907, 18.099], [8.115, 0.246, 23.732], [2.57, 7.617, 18.516], [2.536, 1.997, 21.92], [4.965, 5.559, 19.572], [6.512, 7.279, 20.05], [3.887, 1.549, 14.044], [0.056, 7.25, 23.677], [8.115, 3.747, 23.731], [4.008, 8.995, 23.308], [6.672, 7.247, 22.209], [6.21, 2.353, 17.88], [0.008, 5.502, 21.719], [0.068, 9.161, 16.361], [7.784, 1.997, 21.92], [4.01, 7.336, 19.913], [1.09, 9.311, 18.15], [5.126, 2.177, 19.636], [1.423, 3.747, 22.203], [5.272, 8.991, 19.634], [8.115, 7.246, 23.733], [5.304, 0.249, 23.681], [7.784, 5.498, 21.92], [6.449, 5.566, 18.182], [2.408, 3.755, 18.139], [7.786, 8.996, 21.92], [5.304, 3.749, 23.683], [4.008, 5.496, 23.309], [1.162, 1.866, 17.987], [1.184, 3.792, 19.998], [4.008, 1.996, 23.31], [5.965, 8.986, 16.031], [8.836, 5.337, 15.081], [0.009, 9.001, 21.72], [5.258, 5.502, 21.725], [6.829, 0.431, 15.842], [0.055, 3.748, 23.675], [2.863, 3.748, 23.731], [1.162, 7.157, 19.886], [9.735, 0.354, 15.908], [10.47, 1.851, 19.614], [3.344, 5.689, 18.157], [6.673, 0.246, 22.209], [3.496, 9.511, 18.75], [6.463, 3.716, 20.021], [9.058, 7.202, 19.79], [2.863, 0.246, 23.731], [2.75, 10.324, 13.992], [0.008, 2.002, 21.718], [2.537, 8.997, 21.916], [4.131, 7.952, 16.496], [9.26, 5.497, 23.305], [6.672, 3.747, 22.209], [5.257, 2.002, 21.725], [10.285, 5.421, 19.478], [1.091, 5.42, 14.958], [2.862, 7.246, 23.73], [10.13, 9.14, 19.598], [2.536, 5.497, 21.918], [7.729, 7.238, 18.408], [3.583, 1.861, 18.29], [7.102, 7.221, 16.213], [3.897, 7.856, 10.741], [6.467, 8.764, 18.042], [1.964, 10.377, 16.048], [7.337, 8.887, 14.362], [0.749, 5.006, 17.731], [9.748, 7.573, 15.38], [3.898, 3.832, 19.702], [2.751, 3.703, 16.029], [0.496, 2.873, 15.036], [7.896, 6.9, 14.64], [4.962, 2.005, 12.658], [2.204, 3.979, 13.179], [10.193, 5.89, 16.107], [5.49, 1.689, 16.152], [8.926, 7.144, 12.355], [8.905, 5.706, 17.79], [1.56, 7.341, 16.633], [9.427, 1.99, 15.249], [9.168, 1.653, 13.44], [2.501, 0.37, 17.73], [2.943, 6.977, 15.319]]}, "structure_after_r2SCAN": {"cell_angstrom": [10.5, 10.5, 29.0], "elements": "O O Si Si O O O O O Si O O O Si Si Si O O Si O Si O O Si O Si O Si O O O O O O O Si Si O Si O Si Si Si O O O Si Si O Si O O O O Si O O Si O O O O O O Si O O O O O Si O Hf O O O O Hf Hf Hf O O O O O Hf O Hf O Hf O O O O Hf Hf O O Hf O O O Hf Hf Hf O O O O Hf O O Hf O O Hf Hf O O O O O O O O Hf O Hf O O O O Hf O O O Hf Hf O Hf O O Hf O Ti O O O O O O O O O O O Ti Ti O Ti Te O O O Ti O Ti Te", "tags": "010111000101001111101011001110110110000000100001010000011011101101010011221212221111212121112222121211121222112221121122122111121112122122211212111111111111111111111111", "positions_angstrom": [[4.548, 9.423, 6.308], [9.841, 3.511, 9.355], [1.286, 8.733, 8.917], [0.475, 2.44, 9.842], [3.414, 10.207, 12.06], [3.952, 10.414, 9.621], [8.358, 1.677, 8.478], [8.595, 7.397, 7.772], [8.01, 4.345, 7.584], [4.169, 6.408, 10.336], [7.079, 8.586, 5.819], [10.434, 1.404, 10.943], [4.397, 6.359, 8.695], [4.321, 5.8, 7.199], [6.345, 9.854, 13.044], [3.257, 9.43, 10.696], [8.917, 8.668, 10.018], [7.954, 4.909, 12.009], [9.2, 5.83, 11.554], [0.946, 1.65, 8.46], [9.379, 7.366, 9.157], [2.76, 8.645, 8.23], [6.015, 1.421, 9.726], [1.723, 4.176, 14.63], [8.089, 6.135, 5.592], [7.242, 4.876, 6.239], [6.911, 9.056, 11.722], [4.38, 1.456, 9.658], [9.212, 8.955, 17.516], [6.336, 0.711, 5.336], [6.271, 0.924, 12.633], [2.842, 5.611, 10.894], [6.229, 2.314, 7.376], [6.51, 6.424, 13.542], [2.357, 8.536, 14.061], [0.662, 1.818, 6.85], [0.393, 9.435, 6.242], [3.767, 2.085, 8.31], [6.037, 2.273, 5.778], [2.039, 2.406, 6.274], [8.977, 3.139, 8.047], [6.831, 1.205, 8.376], [10.156, 0.852, 12.448], [0.237, 0.528, 5.944], [6.647, 10.227, 7.755], [4.456, 2.57, 5.637], [3.451, 2.866, 6.893], [8.522, 8.787, 11.574], [1.895, 8.942, 5.801], [1.718, 4.639, 11.573], [9.952, 2.892, 6.765], [6.951, 3.549, 5.267], [3.434, 4.455, 7.175], [9.718, 8.455, 5.649], [8.378, 7.651, 6.184], [4.037, 2.3, 10.99], [1.578, 3.381, 10.56], [3.227, 8.516, 6.656], [9.368, 9.938, 12.274], [0.22, 5.319, 11.804], [1.025, 0.562, 13.263], [3.613, 6.975, 6.328], [5.726, 3.894, 12.881], [5.499, 5.845, 11.111], [6.135, 9.835, 6.258], [8.932, 6.072, 9.984], [0.512, 7.299, 9.094], [4.996, 9.57, 13.966], [0.296, 9.447, 7.856], [5.799, 5.492, 6.632], [6.392, 5.292, 12.377], [1.643, 9.34, 10.356], [1.424, 0.685, 21.912], [5.259, 9.439, 21.432], [1.19, 0.702, 19.858], [0.056, 0.689, 23.384], [9.171, 4.013, 19.122], [9.261, 2.435, 23.012], [1.424, 7.685, 21.91], [9.261, 9.433, 23.014], [8.358, 3.356, 16.212], [4.484, 0.592, 16.425], [9.167, 0.758, 19.22], [6.004, 0.757, 19.788], [5.304, 7.688, 23.39], [7.681, 4.327, 17.831], [8.116, 0.685, 23.44], [2.583, 8.045, 18.274], [2.536, 2.435, 21.628], [4.982, 5.982, 19.284], [6.513, 7.699, 19.766], [3.952, 1.785, 13.906], [0.057, 7.688, 23.385], [8.116, 4.186, 23.439], [4.008, 9.434, 23.015], [6.673, 7.685, 21.916], [6.186, 2.787, 17.602], [0.009, 5.941, 21.427], [0.093, 9.53, 16.112], [7.784, 2.435, 21.628], [4.029, 7.757, 19.637], [1.095, 9.679, 17.911], [5.144, 2.593, 19.361], [1.424, 4.185, 21.911], [5.282, 9.426, 19.359], [8.115, 7.684, 23.441], [5.304, 0.687, 23.389], [7.785, 5.936, 21.627], [6.449, 5.983, 17.89], [2.427, 4.15, 17.934], [7.787, 9.434, 21.628], [5.305, 4.187, 23.391], [4.008, 5.934, 23.017], [1.138, 2.286, 17.717], [1.189, 4.213, 19.727], [4.009, 2.434, 23.017], [6.012, 9.394, 15.824], [8.887, 5.688, 14.888], [0.01, 9.439, 21.428], [5.258, 5.94, 21.433], [6.83, 0.858, 15.578], [0.056, 4.186, 23.383], [2.864, 4.186, 23.439], [1.168, 7.57, 19.624], [9.718, 0.724, 15.806], [10.436, 2.269, 19.333], [3.361, 6.099, 17.878], [6.673, 0.684, 21.917], [3.499, 9.94, 18.521], [6.476, 4.149, 19.736], [9.057, 7.613, 19.546], [2.864, 0.685, 23.439], [2.834, 10.544, 13.892], [0.009, 2.44, 21.426], [2.537, 9.435, 21.624], [4.167, 8.343, 16.309], [9.26, 5.935, 23.013], [6.672, 4.186, 21.916], [5.258, 2.44, 21.433], [10.28, 5.842, 19.22], [1.152, 5.726, 14.754], [2.863, 7.685, 23.438], [10.12, 9.544, 19.328], [2.536, 5.935, 21.626], [7.739, 7.649, 18.14], [3.561, 2.24, 18.109], [7.16, 7.63, 16.039], [3.942, 7.963, 10.729], [6.519, 9.222, 17.806], [1.971, 10.7, 15.868], [7.386, 9.232, 14.179], [0.763, 5.4, 17.482], [9.801, 7.929, 15.134], [3.919, 4.256, 19.441], [2.778, 3.997, 15.851], [0.469, 3.204, 14.886], [7.942, 7.23, 14.47], [5.01, 2.249, 12.524], [2.236, 4.148, 13.059], [10.272, 6.261, 15.891], [5.481, 2.102, 15.879], [8.918, 7.326, 12.306], [8.922, 6.111, 17.55], [1.598, 7.684, 16.403], [9.398, 2.315, 15.071], [9.192, 1.864, 13.289], [2.46, 0.785, 17.555], [3.041, 7.243, 15.189]]}, "run_times": ["melt and quench of 2 cells with the learned potential PET-MAD, 64 runs (168 atoms): 2,744 to 5,994 s each on 4 vCPUs (AMD EPYC, Intel Xeon).", "r²SCAN relaxation, 128 runs (168 atoms): 97 to 1,153 s each on 16 vCPUs (AMD EPYC, Intel Xeon).", "HSE06 single point, 4 runs (168 atoms): 422 to 689 s each on 16 vCPUs (AMD EPYC, Intel Xeon)."]}